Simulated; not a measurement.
{"formula": "Pd2AgZn5", "space_group": "I4/mmm", "property": "orbital make-up of the electronic states", "method": {"name": "r²SCAN, with Löwdin's projections of the states", "program": "our DFT code", "known_error": "In our tests on 61 crystals, our DFT code and VASP agreed within 0.05 eV on a centre and 1 point on a share nine times in ten, but another choice of orbitals often changes a share by 10 to 60% of itself, and typically moves a centre by 0.1 eV, or by 0.3 for an early metal's d and 0.7 for a metal's p."}, "notes": ["Our DFT code projects the states on free atoms' orbitals, made orthogonal by Löwdin's method, and our own script averages over energy, so counts and shares are approximate.", "A shell's centre is the mean energy of the middle 80% of its filled states, over all its element's atoms, and its marks are the means around their 10% and 90% points. Its count includes its share of the bonds, so a formally empty shell has one too.", "In our tests against measurement (in arXiv:1505.05245 and arXiv:2007.11150), r²SCAN put the d states of Zn and Cd 1.6 to 3.2 eV too high.", "Energies are from the Fermi level, and states are counted down to −12 eV, or −17 for Zn 3d. A shell may have gaps between its marks, so its centre is a mean and needn't be a level. Weight in a distant band can pull a mark far out, and the centre too.", "Densities of states are of both spins, and are converged to about 5%, except beside narrow peaks and in dips. Those at the Fermi level are averaged over about 0.1 eV, so beside a steep edge they take in its tail."], "caution": "Some of these results are doubtful; see the notes after them.", "values": {"filled_shells": {"Pd 4d": {"electrons_per_atom": 9.6, "centre_eV": -3.31, "lower_mark_eV": -5.5, "upper_mark_eV": -2.0}, "Ag 4d": {"electrons_per_atom": 9.9, "centre_eV": -5.55, "lower_mark_eV": -7.1, "upper_mark_eV": -4.3}, "Zn 3d": {"electrons_per_atom": 10.0, "centre_eV": -7.71, "lower_mark_eV": -8.2, "upper_mark_eV": -7.0}}, "states_at_the_fermi_level_per_eV_per_atom": 0.27, "mean_states_per_eV_per_atom_in_ranges_from_the_fermi_level": {"−1.5 to 0 eV": 0.33, "−0.3 to 0 eV": 0.29, "0 to 0.3 eV": 0.27, "0 to 1.5 eV": 0.24}, "shares_at_the_fermi_level_percent": {"Pd 4d": 17, "Ag 4d": 2, "Zn 3d": 1, "the rest": 80}, "states_at_the_fermi_level_per_eV_per_atom_of_its_element": {"Pd 4d": 0.19, "Ag 4d": 0.04, "Zn 3d": 0.006}}, "structure": {"cell": {"a": 4.43, "c": 11.751}, "sites": [["Pd", "4e", 0, 0, 0.2549], ["Ag", "2a", 0, 0, 0], ["Zn", "2b", 0, 0, 0.5], ["Zn", "8g", 0, 0.5, 0.1298]], "relaxed_in": "r²SCAN", "starting_structure": "a calculated one from the Alexandria database"}, "ground_state": {"method": "r²SCAN", "program": "our DFT code", "energy_above_hull_meV_per_atom": 60, "magnetic_order": "none"}, "notes_on_the_results": {"notes": ["Within 1.5 eV of the Fermi level the density of states, per eV and atom and averaged over about 0.1 eV, is highest (0.42) at −1.25 eV. Within 1.5 eV of the Fermi level it is lowest (0.22) at +1.40 eV.", "The rest of the states lies in shells that aren't named, such as most elements' outer s, or in no orbital, as between the atoms. At the Fermi level it is so large that the named shells are a poor description. Most metals' empty p shells aren't projected on, so their neighbours' counts and shares take in part of that weight."]}, "run_times": {"this_property": ["Our DFT code, r²SCAN single point with density of states (8 atoms, 9×9×9 k-mesh, 16×16×16 k-mesh for the density of states): 16 s on 16 vCPUs (AMD EPYC)."]}}